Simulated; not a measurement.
{"reaction": "LuI3 → LuI2 + I", "what": "Loss of I from lutetium triiodide as a radical, in the gas", "about": "Each species is calculated as one uncharged molecule in vacuum, in its lowest form found, whatever its form in a real solid, liquid or vapour. Molecules are chosen to fill series, and some have never been made.", "series": ["Loss of I from MI3 as a radical, in the gas", "Loss of X from LuX3 as a radical, in the gas"], "method": {"program": "The DFT code, in Gaussian basis sets, with all electrons and scalar relativity (X2C).", "structures": "Shapes, conformers and spins were searched with the learned potential OrbMol-v2. The lowest few of each spin were then relaxed in PBE0-D3(BJ), which also gave the harmonic vibrations. That used x2c-TZVPPall on C and H, and the energies' basis on other atoms.", "energies": "Single points on those structures, each with a search for lower electronic states, in x2c-TZVPPall (quadruple zeta from K on) with added diffuse functions, and with no counterpoise correction. Open shells are unrestricted, and so is a singlet where that lowers it. Each species has the spin that is lowest in ωB97M-V, which is the main method. ωB97M(2) is a double hybrid. Its second-order term can fail badly for a partly filled d shell, above all in the first row.", "CCSD(T)": "On restricted Hartree–Fock orbitals, in x2c-TZVPPall, plus MP2's change on going to x2c-QZVPPall with added diffuse functions. Hf to Hg instead have cc-pwCVTZ-PP and cc-pwCVQZ-PP, with core potentials. The valence is correlated, with any shells just under it, and the rest is frozen. It isn't extrapolated to a complete basis.", "thermal_terms": "An ideal gas at 1 bar, of rigid rotors with PBE0-D3(BJ)'s unscaled harmonic vibrations. The entropy of modes under about 100 cm⁻¹ is damped by Grimme's formula. Only one conformer counts, so entropies and free energies of floppy molecules are rough. All the methods share these terms, and the spin–orbit shift.", "charges_and_bond_orders": "Intrinsic charges and spin populations come from the DFT code's own form of intrinsic atomic orbitals, and bond orders are Wiberg–Mayer indices in similar orbitals.", "spin_orbit_coupling": "Its shift is that of self-consistent two-component PBE0, in a triple-zeta basis with spin–orbit core potentials on heavy atoms. A light degenerate radical has its first-order lowering instead, and a free F, Cl or Br atom has its hydride's shift plus that lowering (an atom's from the DFT code's built-in PBE atom)."}, "check_against_measurements": "This reaction counts as unchecked, as the check had too few cases like it. On 30 measured transition metals' bond enthalpies (nearly all to F, Cl or methyl, and none of them to Zr or Hf), ωB97M-V is off by a mean of 18 kJ/mol (4.8%), and passes the marks that were set beforehand.", "check_of_the_search": "Of 139 random reactions that were searched again, with 2.5 times the effort and other random starts, 0 of 263 species and 2 of 32 saddles came out over 4 kJ/mol lower. The largest fall in a barrier was 41 kJ/mol (13%). The reaction enthalpies moved by a mean of 0.1 kJ/mol (0.04%). That leaves out 1 whose repeat hadn't ended.", "products_less_reactants": {"enthalpy_at_298_K_kJ_per_mol": {"ωB97M-V": 358.9, "PBE0-D3(BJ)": 362.7, "r²SCAN-D4": 369.1, "ωB97M(2)": 359.7, "CCSD(T)": 364.5}, "agreement": "The 5 values agree on its sign. They span 10 kJ/mol, or 3% of ωB97M-V's.", "its_parts_kJ_per_mol": {"ωB97M-V electronic energy": 391.9, "spin–orbit shift": -31.5, "PBE0-D3(BJ) zero-point energy": -1.7, "heating to 298 K": 0.2}, "PBE0-D3(BJ)_entropy_at_298_K_J_per_mol_K": 139, "ωB97M-V_Gibbs_energy_at_1_bar_kJ_per_mol": {"298 K": 317, "500 K": 287, "700 K": 257}, "D3(BJ)_dispersion's_part_of_PBE0's_value_kJ_per_mol": 8.6}, "the_broken_bond_in_PBE0-D3(BJ)": {"ligand": "I", "distances_Å": {"Lu–I": 2.752}, "bond_order": 1.09, "relaxed_force_constant_N_per_m": 146, "ligand's_intrinsic_charge_e": -0.31, "ligand's_Bader_charge_e": -0.65, "electronic_energy_to_part_the_unrelaxed_fragments_kJ_per_mol": 396, "their_relaxation_afterwards_kJ_per_mol": {"the rest": -3, "the ligand": 0}}, "ceilings_on_the_rate": {"method": "A rough ceiling, as no path was searched: the equilibrium constant, times the rate at which the two products would rejoin if every collision of hard spheres 5 Å across did so, and at most kT/h. A barrier to rejoining, a change of spin or the need to line up makes the real rate lower, perhaps by powers of ten. It's the forward rate alone, in the high-pressure limit, so a small molecule at a reactor's pressure can be far slower, and a surface far faster. The rates aren't checked against measurements, and an error of 10 kJ/mol changes one 8-fold at 300 °C. The methods share their entropies, whose error can be tenfold too, and isn't in the spread.", "200 °C": {"log10_of_the_rate_per_s": {"ωB97M-V": -22.6, "PBE0-D3(BJ)": -23.0, "r²SCAN-D4": -23.7, "ωB97M(2)": -22.7, "CCSD(T)": -23.2}, "spread_across_methods_in_powers_of_ten": 1.1, "in_ωB97M-V": {"set_by": "the products' parting", "ΔH_kJ_per_mol": 358, "log10_of_the_prefactor_of_exp(−ΔH/RT)_per_s": 17.0}}, "300 °C": {"log10_of_the_rate_per_s": {"ωB97M-V": -15.6, "PBE0-D3(BJ)": -16.0, "r²SCAN-D4": -16.6, "ωB97M(2)": -15.7, "CCSD(T)": -16.2}, "spread_across_methods_in_powers_of_ten": 0.9, "in_ωB97M-V": {"set_by": "the products' parting", "ΔH_kJ_per_mol": 358, "log10_of_the_prefactor_of_exp(−ΔH/RT)_per_s": 17.0}}, "400 °C": {"log10_of_the_rate_per_s": {"ωB97M-V": -10.8, "PBE0-D3(BJ)": -11.1, "r²SCAN-D4": -11.6, "ωB97M(2)": -10.8, "CCSD(T)": -11.2}, "spread_across_methods_in_powers_of_ten": 0.8, "in_ωB97M-V": {"set_by": "the products' parting", "ΔH_kJ_per_mol": 357, "log10_of_the_prefactor_of_exp(−ΔH/RT)_per_s": 17.0}}}, "species": [{"species": "LuI3", "name": "lutetium triiodide", "formula": "I3Lu", "spin": "singlet", "starts_relaxed": {"by the learned potential": 16, "by DFT, until clearly higher": 3}, "in_PBE0-D3(BJ)": {"bonds_to_the_centre": [{"ligand": "I", "count": 3, "distances_Å": {"Lu–I": 2.752}, "bond_order": 1.09, "relaxed_force_constant_N_per_m": 146, "ligand's_intrinsic_charge_e": -0.31}], "angles_degrees": {"I–Lu–I": [120]}, "centre's_charge_e": {"intrinsic": 0.93, "Bader": 1.94}, "dipole_moment_D": 0.0, "highest_filled_level_eV": -7.73, "orbital_gap_eV": 4.86, "zero_point_energy_kJ_per_mol": 3.9, "entropy_at_298_K_J_per_mol_K": 394, "strongest_harmonic_infrared_bands_[cm⁻¹,km/mol]": [[203, 77]], "atoms_Å": "Lu 0.000 0.000 0.000; I 1.322 -1.614 -1.794; I 0.043 2.733 -0.318; I -1.364 -1.118 2.113"}}, {"species": "LuI2", "name": "lutetium diiodide", "formula": "I2Lu", "spin": "doublet", "⟨S²⟩_in_ωB97M-V": 0.751, "starts_relaxed": {"by the learned potential": 8, "by DFT, until clearly higher": 3}, "in_PBE0-D3(BJ)": {"bonds_to_the_centre": [{"ligand": "I", "count": 2, "distances_Å": {"Lu–I": 2.76}, "bond_order": 1.07, "relaxed_force_constant_N_per_m": 136, "ligand's_intrinsic_charge_e": -0.34}], "angles_degrees": {"I–Lu–I": [139]}, "centre's_charge_e": {"intrinsic": 0.69, "Bader": 1.36}, "centre's_intrinsic_spin_population": 0.97, "dipole_moment_D": 1.95, "highest_filled_level_eV": -5.4, "orbital_gap_eV": 2.52, "zero_point_energy_kJ_per_mol": 2.2, "entropy_at_298_K_J_per_mol_K": 352, "strongest_harmonic_infrared_bands_[cm⁻¹,km/mol]": [[153, 2], [198, 44]], "atoms_Å": "Lu 0.000 0.000 0.000; I -2.573 -0.318 0.948; I 1.792 -1.339 -1.618"}}, {"species": "I", "name": "iodine atom", "formula": "I", "smiles": "[I]", "spin": "doublet", "⟨S²⟩_in_ωB97M-V": 0.753}], "run_times": ["search over shapes, conformers and spins, with the learned potential OrbMol-v2, 2 runs (3 to 4 atoms): 14 to 19 s each on 4 vCPUs (AMD EPYC).", "PBE0-D3(BJ) relaxations and vibrations, in the DFT code (4 atoms): 559 s on 8 vCPUs (AMD EPYC).", "single points in four functionals, with PBE0's charges and bond orders, in the DFT code (4 atoms): 137 s on 8 vCPUs (AMD EPYC).", "PBE0-D3(BJ) relaxations and vibrations, in the DFT code, 2 runs (1 to 3 atoms): 6 to 1,066 s each on 4 vCPUs (AMD EPYC).", "single points in four functionals, with PBE0's charges and bond orders, in the DFT code, 2 runs (1 to 3 atoms): 7 to 216 s each on 4 vCPUs (AMD EPYC).", "PBE0 single points without and with spin–orbit coupling, in the DFT code, 3 runs (1 to 4 atoms): 4 to 129 s each on 4 vCPUs (AMD EPYC).", "CCSD(T) in a triple-zeta basis, and MP2 in a quadruple-zeta one, in the DFT code, 2 runs (3 to 4 atoms): 76 to 128 s each on 16 vCPUs (Intel Xeon).", "CCSD(T) in a triple-zeta basis, and MP2 in a quadruple-zeta one, in the DFT code (1 atoms): 5 s on 4 vCPUs (AMD EPYC).", "PBE0-D3(BJ) single points of the two unrelaxed fragments, in the DFT code (3 atoms): 38 s on 4 vCPUs (AMD EPYC)."]}